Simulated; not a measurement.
{"formula": "CaPtIrO6", "space_group": "P-31c", "property": "dielectric response", "method": {"name": "r²SCAN finite displacements for the vibrations and the Born charges, by forces and Berry phases, and HSE06 perturbation theory for the electronic permittivity, at 0 K, in its magnetic order", "program": "dft", "known_error": "In our tests of this method on magnetic insulators in which HSE06 gave a value, most of them with a U, the electronic permittivity was typically 5% from the measured one (12 crystals, whose mean errors reached 10%), and the static one typically 7% (15, many measured at room temperature, whose mean errors reached 21%), but no tested crystal had a moment on a 4d or 5d metal."}, "notes": ["Perturbation theory here doesn't take r²SCAN with spin, so the electronic permittivity is HSE06's, on the same structure.", "The indices and the reflectance, at normal incidence, hold well below the gap and above the vibrations, and the polarisability is by Clausius and Mossotti's relation. A single permittivity is a mean over directions, and the single index and the reflectance follow from the mean electronic permittivity. The principal indices are listed lowest first, and the birefringence is their spread.", "Tensors have x along a and y in the plane of a and b, and a Born tensor is that of the atom at its site's listed position, with a row for each direction of the field.", "The listed frequencies are harmonic, at Γ and transverse, with each degenerate set given once. Stability away from Γ wasn't calculated.", "The values leave out spin–orbit coupling.", "The remaining notes are on the crystal's structure and ground state.", "The magnetic orders were compared without spin–orbit coupling, which is strong on Ir, and can change which is lowest.", "r²SCAN can choose the wrong magnetic order, or give one to a crystal that really has none."], "caution": "Some of these results are doubtful; see the notes after them.", "values": {"static_permittivity": 14.4, "electronic_permittivity": 7.76, "ionic_permittivity": 6.67, "refractive_index": 2.78, "principal_refractive_indices": [2.063, 3.083, 3.083], "birefringence": 1.02, "reflectance_below_the_gap": 0.222, "electronic_polarisability_Å3_per_formula_unit": 19.2, "static_permittivity_tensor": [[16.1, 0, 0], [0, 16.1, 0], [0, 0, 11.1]], "electronic_permittivity_tensor": [[9.5, 0, 0], [0, 9.5, 0], [0, 0, 4.26]], "born_charges_e": [{"site": "Ca", "mean": 2.88, "tensor": [[2.39, -0.69, 0], [0.69, 2.39, 0], [0, 0, 3.86]]}, {"site": "Pt", "mean": 3.41, "tensor": [[4.33, 0, 0], [0, 4.33, 0], [0, 0, 1.57]]}, {"site": "Ir", "mean": 5.55, "tensor": [[6.47, 0, 0], [0, 6.47, 0], [0, 0, 3.71]]}, {"site": "O", "mean": -1.97, "tensor": [[-2.92, -1.7, -1.09], [0.03, -1.47, -0.88], [0.03, -0.73, -1.52]]}], "infrared_active_frequencies_cm-1": [158, 175, 176, 193, 231, 266, 269, 314, 528, 531, 559, 565, 578, 593], "permittivity_that_each_adds": [0.82, 0.18, 0.75, 0.92, 0.04, 0.22, 0.03, 0.24, 0.01, 2.15, 0.49, 0.12, 0.04, 0.66], "other_optical_frequencies_cm-1": [59, 80, 162, 240, 254, 263, 278, 330, 341, 356, 525, 536, 574, 580, 586, 587, 599, 653, 673, 687], "highest_polar_longitudinal_frequency_cm-1": 674}, "structure": {"cell": {"a": 5.213, "c": 9.876}, "sites": [["Ca", "2b", 0, 0, 0], ["Pt", "2c", "1/3", "2/3", 0.25], ["Ir", "2d", "2/3", "1/3", 0.25], ["O", "12i", 0.0083, 0.3682, 0.6434]], "relaxed_in": "r²SCAN", "starting_structure": "a calculated one from the Alexandria database"}, "ground_state": {"method": "r²SCAN", "program": "dft", "energy_above_hull_meV_per_atom": 11, "magnetic_order": "antiferromagnetic"}, "notes_on_the_results": {"notes": ["Of the 6.67 that the ions add to the mean permittivity, 2.15 comes from the vibration at 531 cm⁻¹ (kinetic energy 89% O), 0.92 from that at 193 cm⁻¹ (91% Ca) and 0.82 from that at 158 cm⁻¹ (35% Pt, 29% Ir, 19% Ca and 16% O). The polar vibrations' mean frequency, weighted by what each adds and taken over inverse squares, is 251 cm⁻¹.", "The lowest optical vibration's kinetic energy is 41% Pt, 40% Ir and 18% O, and the highest one's 100% O.", "Where the gap without exact exchange is narrow or closed, as it is here, HSE06's electronic permittivity can be far off.", "The structure's symmetry forbids piezoelectricity.", "For comparison, the crystal was relaxed again and calculated wholly in PBEsol, with a U of 2.5 eV on Ir. Its volume there is 1.1% smaller. Its gap on the k-mesh is then 0.36 eV. That gives a mean electronic permittivity of 14.16 and a static one of 20.4, with the lowest vibration at 58 cm⁻¹. That relaxation, and any run in PBEsol with phonons or Berry phases, count in this record's times, but not in its values.", "The remaining notes are on the crystal's structure and ground state.", "Without a U, the gap in r²SCAN of a compound with moments on an open d shell can be several times too narrow."]}, "run_times": {"this_property": ["r²SCAN finite-difference Γ-point phonons with their ground state (18 atoms, 196 k-points, spin-polarised): 7.4 min on 16 vCPUs (AMD EPYC).", "r²SCAN single point with Berry-phase polarisation, 10 runs (18 atoms, 196 k-points, spin-polarised): 15 to 42 s each on 16 vCPUs (AMD EPYC), summing to 5.6 min.", "HSE06 single point (18 atoms, 48 k-points, spin-polarised): 48 s on 16 vCPUs (AMD EPYC).", "HSE06 DFPT permittivity and Born charges with their ground state (18 atoms, 48 k-points, further k-points of its own for the field's response, spin-polarised): 6.6 min on 32 vCPUs (AMD EPYC).", "PBEsol+U single point, 10 runs (18 atoms, spin-polarised): from 9 s (32 k-points, light settings) to 35 s (48 k-points) on 4 vCPUs (AMD EPYC), summing to 3.3 min.", "PBEsol+U search for the lowest filling of the orbitals, 2 runs (18 atoms, 12 k-points, spin-polarised, light settings): 7 to 8 s each on 4 vCPUs (AMD EPYC).", "PBEsol+U relaxation (18 atoms, 108 k-points, spin-polarised, 6 steps): 19 s on 16 vCPUs (AMD EPYC).", "PBEsol+U single point with band energies (18 atoms, 196 k-points, bands at 73 k-points, spin-polarised): 22 s on 16 vCPUs (AMD EPYC).", "PBEsol+U single point with band energies (18 atoms, 196 k-points, bands at 9 k-points, spin-polarised): 33 s on 4 vCPUs (AMD EPYC).", "PBEsol+U DFPT Γ-point phonons, permittivity and Born charges with their ground state (18 atoms, 196 k-points, further k-points of its own for the field's response, spin-polarised): 3.2 min on 16 vCPUs (AMD EPYC).", "Together these used 8.5 vCPU-hours."]}}